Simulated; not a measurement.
{"formula": "MgIn(BO3)2", "space_group": "R-3", "property": "electric field gradients and quadrupole couplings", "method": {"name": "r²SCAN", "program": "dft", "known_error": "In our tests on 74 crystals, none a known magnet or with a U, 83 quadrupole couplings lay typically 10% from the measured ones, but small ones can be far off, and in four salts with nearly degenerate d orbitals Fe's Mössbauer splittings were mostly 1.6 to 3 times too large."}, "notes": ["The gradients are for atoms at rest. Vzz is the tensor's principal value of largest size. A coupling is the size of eQVzz/h, for the isotope's tabulated quadrupole moment Q (Stone, IAEA, INDC(NDS)-0833, 2021).", "Spin–orbit coupling is left out, which can move the gradients at and beside In. In our tests it moved some heavy elements' by next to nothing, and Bi's in Bi₂Se₃ by over half.", "The gradients are those of the magnetic state, whose order, uneven filling of the orbitals or slight distortion can give a site a gradient or an asymmetry that the structure's symmetry forbids. Where it makes a site's atoms differ, the largest is given. An NQR line leaves out the hyperfine field of that order, which would split it.", "The remaining notes are on the crystal's structure and ground state.", "r²SCAN can give a metal moments that are too large, or that the real one lacks, and can choose the wrong order."], "caution": "Some of these results are doubtful; see the notes after them.", "structure": {"cell": {"a": 4.757, "c": 15.379}, "sites": [["Mg", "3a", 0, 0, 0], ["In", "3b", 0, 0, 0.5], ["B", "6c", 0, 0, 0.2512], ["O", "18f", 0.0096, 0.2923, 0.749]], "relaxed_in": "r²SCAN", "starting_structure": "a calculated one from the Alexandria database"}, "values": {"sites": {"Mg": {"Vzz_1e21_V_per_m2": -0.59, "asymmetry": 0.0, "isotope": "25Mg", "quadrupole_coupling_size_MHz": 2.81, "highest_NQR_line_MHz": 0.844}, "In": {"Vzz_1e21_V_per_m2": -2.95, "asymmetry": 0.0, "Vzz_axis": "along c", "isotope": "115In", "quadrupole_coupling_size_MHz": 55.1, "highest_NQR_line_MHz": 9.18}, "B": {"Vzz_1e21_V_per_m2": 2.8, "asymmetry": 0.0, "isotope": "11B", "quadrupole_coupling_size_MHz": 2.75, "highest_NQR_line_MHz": 1.38}, "O": {"Vzz_1e21_V_per_m2": -4.47, "asymmetry": 0.81, "isotope": "17O", "quadrupole_coupling_size_MHz": 2.77, "highest_NQR_line_MHz": 0.756}}}, "ground_state": {"method": "r²SCAN", "program": "dft", "energy_above_hull_meV_per_atom": 119, "magnetic_order": "ferromagnetic", "kind_of_order_is_decided_in_this_method": false}, "notes_on_the_results": {"notes": ["By Löwdin's projections, In's p orbital along the axis of Vzz holds 0.40 electrons, and the two across it 0.35 each on average. These counts move charge from anions to cations, so they compare only between sites with like neighbours, and to about 0.03 electron. In our tests an imbalance of under 0.2 electron followed the gradient poorly.", "At Mg, B and O, a coarser mesh of k-points may change the gradient by up to a quarter, or by 0.04 × 10²¹ V/m² where it is small.", "Where the asymmetry is near 1, Vzz's sign and axis say little.", "The remaining notes are on the crystal's structure and ground state.", "The magnetic order is undecided, since a rougher run with opposed spins, which are slight within the atomic spheres, ended near or below parallel spins and wasn't followed up.", "The crystal's carriers and moments are those of holes in its anions' p bands. A functional without exact exchange spreads such holes too far, and so can a hybrid on the same symmetric structure. A real crystal would probably trap them, on single anions or in bonds between two, and not be a magnetic metal."]}, "run_times": {"this_property": ["r²SCAN single point with electric field gradients, 2 runs (10 atoms, spin-polarised): 29 s (1,960 k-points) and 95 s (17×17×17 k-mesh) on 16 vCPUs (AMD EPYC).", "r²SCAN single point (10 atoms, 1,024 k-points, spin-polarised): 26 s on 16 vCPUs (AMD EPYC).", "Together these used 40 vCPU-minutes."]}}